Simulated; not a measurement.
{"formula": "Mg7Ag2Ga", "space_group": "P3m1", "property": "relaxed structure and formation energy", "method": {"name": "r²SCAN", "program": "dft", "known_error": "On alloys and other crystals with few anions or none in our tests, it missed measured formation enthalpies by 0.05 eV per atom and volumes by 1.5% on average. Its competing phases and elements may have used any of our builds. Put on one zero, their energies agreed within 0.13 meV per atom in nine of ten, but about one magnetic run in fifty ended in another state."}, "notes": ["A learned potential took the relaxation's first steps, and DFT finished it. No distortion of lower symmetry was looked for, except any that an order of spins or orbitals brings, so the crystal may be unstable against one.", "The hull is built from a list of measured and predicted phases of these elements, in the same method. Most of those were relaxed by a learned potential and then loosely by DFT, which in a few left the potential's cell as it was.", "In our tests the cohesive energies of 22 transition metals missed by 0.4 eV per atom on average, and a compound carries its elements' errors in proportion.", "The states at the Fermi level are averaged over about 0.1 eV.", "A label such as Mg1 counts that element's sites, in the structure's order.", "The formation energy is relative to hcp Mg, fcc Ag and α-Ga.", "Our list of phases has no other structure of this formula, so none was compared."], "structure": {"cell": {"a": 4.642, "c": 11.466}, "sites": [["Mg", "1a", 0, 0, 0], ["Mg", "1a", 0, 0, 0.2582], ["Mg", "1a", 0, 0, 0.5252], ["Mg", "1b", "1/3", "2/3", 0.3685], ["Mg", "1b", "1/3", "2/3", 0.8502], ["Mg", "1c", "2/3", "1/3", 0.1467], ["Mg", "1c", "2/3", "1/3", 0.6804], ["Ag", "1a", 0, 0, 0.7625], ["Ag", "1b", "1/3", "2/3", 0.109], ["Ga", "1c", "2/3", "1/3", 0.4205]], "relaxed_in": "r²SCAN", "before_relaxation": {"source": "a calculated one from the Alexandria database", "space_group": "P3m1", "cell": {"a": 4.712, "c": 11.348}, "sites": [["Mg", "1a", 0, 0, 0], ["Mg", "1a", 0, 0, 0.2599], ["Mg", "1a", 0, 0, 0.5262], ["Mg", "1b", "1/3", "2/3", 0.3746], ["Mg", "1b", "1/3", "2/3", 0.8498], ["Mg", "1c", "2/3", "1/3", 0.1426], ["Mg", "1c", "2/3", "1/3", 0.6821], ["Ag", "1a", 0, 0, 0.7628], ["Ag", "1b", "1/3", "2/3", 0.1114], ["Ga", "1c", "2/3", "1/3", 0.4198]]}}, "values": {"formation_energy_eV_per_atom": -0.07, "energy_above_hull_meV_per_atom": 78, "cohesive_energy_eV_per_atom": 2.13, "band_gap_eV": 0.0, "states_at_fermi_level_per_eV_per_atom": 0.34, "unenhanced_sommerfeld_coefficient_mJ_per_K2_per_mol_of_atoms": 0.8, "density_g_per_cm3": 3.54, "volume_Å3_per_atom": 21.4, "magnetic_order": "none", "dimensions_of_bonding": 3, "is_polar": true, "nearest_neighbours_Å": {"Mg–Ag": 2.71, "Mg–Ga": 2.75, "Mg–Mg": 2.96}, "neighbours": {"Mg1": "4 Ag (1 at 2.72 and 3 at 2.96 Å) and 7 Mg (1 at 2.96, 3 at 3.16 and 3 at 3.18 Å)", "Mg2": "8 Mg (4 at 2.96, 3 at 2.97 and 1 at 3.06 Å), 3 Ag at 3.18 Å and 3 Ga at 3.26 Å", "Mg3": "1 Ag at 2.72 Å, 3 Ga at 2.94 Å and 7 Mg (1 at 3.06, 3 at 3.22 and 3 at 3.23 Å)", "Mg4": "3 Ga at 2.75 Å, 6 Mg (3 at 2.96 and 3 at 3.23 Å) and 1 Ag at 2.97 Å", "Mg5": "4 Ag (3 at 2.86 and 1 at 2.97 Å) and 6 Mg (3 at 3.18 and 3 at 3.31 Å)", "Mg6": "3 Ag at 2.71 Å, 6 Mg (3 at 2.97 and 3 at 3.16 Å) and 1 Ga at 3.14 Å", "Mg7": "3 Ag at 2.84 Å, 1 Ga at 2.98 Å and 6 Mg (3 at 3.22 and 3 at 3.31 Å)", "Ag1": "8 Mg (2 at 2.72, 3 at 2.84 and 3 at 2.86 Å) [cube]", "Ag2": "11 Mg at 2.71 to 3.18 Å", "Ga": "11 Mg at 2.75 to 3.26 Å"}, "lowest_mixture_of_other_formulas": [{"formula": "Mg2Ag", "space_group": "Fd-3m", "share_of_atoms": 0.512, "formation_energy_eV_per_atom": -0.16, "structure_is_from": "Alexandria"}, {"formula": "Mg5Ga2", "space_group": "Ibam", "share_of_atoms": 0.35, "formation_energy_eV_per_atom": -0.142, "structure_is_from": "the Materials Project"}, {"formula": "Mg26Ag7", "space_group": "Fm-3", "share_of_atoms": 0.138, "formation_energy_eV_per_atom": -0.117, "structure_is_from": "the Materials Project"}], "energy_above_that_mixture_meV_per_atom": 78}, "notes_on_the_results": {"notes": ["No moments survive from a start with parallel spins."]}, "run_times": {"relaxation_and_ground_state": ["The learned potential PET-MAD, first guess at the structure, which DFT may not use (10 atoms): 13 s on 4 vCPUs (AMD EPYC).", "r²SCAN single point, 4 runs (10 atoms): from 9 s (144 k-points, light settings) to 26 s (540 k-points) on 4 vCPUs (Intel Xeon), summing to 77 s.", "r²SCAN relaxation (10 atoms, 243 k-points, 4 steps): 12 s on 16 vCPUs (Intel Xeon).", "r²SCAN single point with band energies (10 atoms, 243 k-points, bands at 139 k-points): 22 s on 16 vCPUs (Intel Xeon).", "Together these used 15 vCPU-minutes."]}}